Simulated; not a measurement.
{"what": "Modifying a surface, as before an etch: added HBr, on bare MgO(100)", "coverage": "16 HBr molecules in the cell, which is 11.4 per nm², or 1 for each (1×1) cell of the unreconstructed face", "series": "The coverage changes, through 1, 4, 8, 12 and 16 in the cell.", "method": "Plane-wave PAW DFT in our DFT code, with a smooth cutoff centred on 570 eV, a Γ-centred 2×2 mesh, a dipole correction, and Gaussian smearing of 0.02 eV, extrapolated to zero. Slabs and gases were relaxed in r²SCAN+rVV10. RPBE, rev-vdW-DF2 and HSE06 are single points on the r²SCAN+rVV10 structures and lattice, and of those only rev-vdW-DF2 has dispersion. The cell keeps the untreated lattice, so a modified layer can be strained. Energies have no zero-point, thermal or spin–orbit terms, and none is a barrier. Each slab's energy had a search for lower electronic states, spin-polarised ones included (a lighter one in HSE06). Each gas is the lowest of a few shapes, in each functional's own lowest spin, which needn't be the measured ground state.", "starting_surface": "Mg₄₈O₄₈, over 140.8 Å². The slab was cut from the bulk crystal, with 3 planes, of which the lowest is held. Its back is bare and relaxed.", "search": "Basin hopping with short anneals, on the learned potentials PET-MAD-XS and PET-MAD-S (1.6), which have no spin, tried 32,617 structures, with the added atoms on the surface, in its bonds and beneath it. From the lowest, 400 more were tried on another learned potential. In at least one round the lowest there didn't count, as part of its layer had come off or stood too high. The lowest structures at a lower coverage (repeated at other sites), at a neighbouring coverage (after a further search) and with other added elements were also tried here, first on a learned potential. The structure shown was missed by this coverage's own search, and made from the lowest with another element in the added one's place. The surface's own atoms could move, but none was added or lost. A structure didn't count if a molecule had come off (but for a hydride that hydrogen bonds hold), if two like added atoms had bonded, if one lay among the held atoms, or if it stood over 6 Å above the starting top. DFT calculated 21 of them and relaxed 16, with PET-MAD-S choosing the optimiser's steps. The lowest in this cell needn't be the real surface's form, nor one that it can reach.", "known_errors": "This surface's values haven't been checked against measurements. On elemental metals, r²SCAN+rVV10 overbound 14 measured adatoms by a mean 12% of their bonds (0.41 eV), and RPBE erred by 5%. Against nine measured enthalpies of reactions among main-group gases, the bare electronic energies were off by a mean 2% (0.16 eV) in r²SCAN+rVV10, 8% in RPBE, 5% in rev-vdW-DF2 and 2% in HSE06. Against four of tungsten's fluorides, which also lack spin–orbit coupling, r²SCAN+rVV10 overbound by a mean 7% (0.9 eV). Removal energies haven't been checked against measurements, and aren't etch rates. They can jump by several eV between coverages, with how well the hole heals. Of about 1,600 whose remaining atoms another calculation also reached, a fifth were over 10% lower with the rest in its lowest known form. RPBE's removal energies can be far below the others'. In one test each on Si, TiN and HfO₂, relaxing the slabs in RPBE at its own volume raised them by 1, 5 and 19% (up to 0.65 eV), which closed under a fifth of that difference. A second search, twice as hard and from another seed, ended over 0.05 eV a cell above or below the first in 3 of 78 plain overlayers, and in 33 of 76 rebuilt layers. Those 33 differed by a median 3% of the mean reaction energy (0.04 eV), and four by over 10%. On the same structures and one k-point, VASP differed from our DFT code by a mean 0.7% in both 173 reaction energies (0.01 eV) and 100 removal energies (0.03 eV). Lower structures can still have been missed. A rebuilt layer's shift of levels depends on the structure that its search ended in, which all the methods share. In 76 such layers a second search moved it by a mean 22% (0.24 eV) in r²SCAN+rVV10, and by up to 2 eV, with a change of sign. It moved 78 plain overlayers' shifts by a mean 4%, and seven of those by 0.05 to 0.5 eV.", "lowest_structure_in_r²SCAN+rVV10": "Back bonds broken in the cell: 28. Added atoms that lie beneath a neighbour, other than H on N, O or a halogen: 10. Atoms other than H, N, O, S and halogens that lie over 1.2 Å from the starting places that they best match: 6 Mg (up to 5.9 Å; 5 lifted by over 1.5 Å, and at most 4.3). Still whole: 0 of the 16 HBr.", "reaction_energies_eV (negative is downhill)": [{"reaction": "HBr(g) → HBr(surface, split or whole)", "mean_from_the_starting_surface": {"r²SCAN+rVV10": -1.2, "RPBE": -0.6, "rev-vdW-DF2": -1.0, "HSE06": -0.97}, "methods_on_its_sign": "they agree", "mean_from_12_to_16_in_the_cell": {"r²SCAN+rVV10": -0.66, "RPBE": 0.2, "rev-vdW-DF2": -0.47, "HSE06": -0.32}}], "taking_off_an_atom": {"about": "The energy to take one atom of the surface into the gas, alone or with ligands from within 5 Å. PET-MAD-S ranked up to 12 unlike atoms that have enough within that reach, mostly with only their own and the nearest others, and DFT relaxed what the easiest of those left behind. That had no further search, so each value is an upper bound on its reaction's energy in this cell. A lone atom was taken from a modified site. Bonds and moves are net changes, since a like atom can drop into the hole. Only these products were tried.", "from_this_surface": [{"leaves_as": "MgBr₂(g)", "its_unpaired_electrons_in_r²SCAN+rVV10": 0, "energy_eV": {"r²SCAN+rVV10": 2.4, "RPBE": 0.73, "rev-vdW-DF2": 2.03, "HSE06": 1.63}, "methods_on_the_sign": "they agree", "bonds_cut": {"Mg–Br": 5}, "its_ligands": "It had 2 of its 2 ligands already.", "atoms_tried": 6, "largest_move_of_the_rest_Å": 1.83}, {"leaves_as": "H₂O(g)", "its_unpaired_electrons_in_r²SCAN+rVV10": 0, "energy_eV": {"r²SCAN+rVV10": 1.05, "RPBE": 0.07, "rev-vdW-DF2": 0.84, "HSE06": 0.66}, "methods_on_the_sign": "they agree", "bonds_cut": {"Mg–O": 2, "O–H": 1}, "net_bonds_gained_by_the_rest": {"Mg–Br": 1}, "its_ligands": "It had 1 of its 2 ligands, and took 1 from other atoms.", "atoms_tried": 12, "largest_move_of_the_rest_Å": 1.57}]}, "the_modified_layer": {"about": "All in r²SCAN+rVV10, as means over each group. For the surface's own atoms, two numbers are the values before and after the modification. Bonds are judged by distance. A back bond joins two of the starting surface's atoms, other than H and terminal groups, and counts as broken once it's 25% longer or another atom has gone into it. ICOHP (more negative for a stronger covalent bond, and not a bond energy) and the bond order ICOBI come from our DFT code's own, still provisional projection, and compare only between bonds of the same elements. Bader's charges are left out where their basins are in doubt. Löwdin's depend on the projection, and show only trends. An H on an anion can lie near enough to Mg to count as bonded to it, here and in the removals, which is only a contact.", "added_atoms": [{"atoms": "6 Br, bonded to 2 Mg, with at least one of those over 0.6 Å above it", "height_over_those_Å": 0.07, "Bader_charge_e": -0.83, "Löwdin_charge_e": -0.64, "Br–Mg": {"length_Å": 2.648, "range_Å": [2.48, 2.93], "ICOHP_eV": -1.15, "ICOBI": 0.16}}, {"atoms": "5 Br, bonded to 2 Mg", "height_over_those_Å": 1.64, "Bader_charge_e": -0.83, "Löwdin_charge_e": -0.65, "Br–Mg": {"length_Å": 2.519, "ICOHP_eV": -1.45, "ICOBI": 0.23}}, {"atoms": "4 Br, bonded to 3 Mg, with at least one of those over 0.6 Å above it", "height_over_those_Å": -0.11, "Bader_charge_e": -0.86, "Löwdin_charge_e": -0.65, "Br–Mg": {"length_Å": 2.703, "range_Å": [2.59, 2.87], "ICOHP_eV": -0.99, "ICOBI": 0.14}}, {"atoms": "1 Br, bonded to 1 Mg", "height_over_those_Å": 1.19, "Bader_charge_e": -0.76, "Löwdin_charge_e": -0.56, "Br–Mg": {"length_Å": 2.466, "ICOHP_eV": -1.7, "ICOBI": 0.25}}, {"atoms": "16 H, bonded to 1 O", "height_over_those_Å": 0.66, "Bader_charge_e": 0.58, "Löwdin_charge_e": 0.35, "H–O": {"length_Å": 0.976, "ICOHP_eV": -9.45, "ICOBI": 0.76}}], "lowest_and_highest_added_atom_over_the_starting_top_Å": [-1.14, 5.98], "mean_distance_to_the_nearest_like_added_atom_Å": {"H": 2.33, "Br": 3.52}, "the_surface's_atoms": [{"atoms": "8 Mg, bonded to 1 Br of the added atoms", "rise_Å": 0.1, "Bader_charge_e": [1.74, 1.75], "change_of_Löwdin_charge_e": 0.0, "back_bonds_an_atom": {"before": 5.0, "kept": 5.0}, "kept_back_bonds": {"to": "O", "length_Å": [2.095, 2.082], "ICOHP_eV": [-1.37, -1.3], "ICOBI": [0.161, 0.133]}}, {"atoms": "1 Mg, bonded to 2 Br of the added atoms", "rise_Å": 1.34, "Bader_charge_e": [1.74, 1.73], "change_of_Löwdin_charge_e": -0.04, "back_bonds_an_atom": {"before": 5.0, "kept": 2.0, "broken": 3.0}, "kept_back_bonds": {"to": "O", "length_Å": [2.098, 1.998], "ICOHP_eV": [-1.41, -1.36], "ICOBI": [0.17, 0.153]}}, {"atoms": "5 lifted Mg, bonded to 5 Br of the added atoms", "rise_Å": 4.31, "Bader_charge_e": [1.74, 1.71], "change_of_Löwdin_charge_e": -0.09, "back_bonds_an_atom": {"before": 5.0, "kept": 0.0, "broken": 5.0}}, {"atoms": "16 O, bonded to 1 H of the added atoms", "rise_Å": 0.0, "Bader_charge_e": [-1.74, -1.5], "change_of_Löwdin_charge_e": 0.32, "back_bonds_an_atom": {"before": 5.1, "kept": 3.6, "broken": 1.4}, "kept_back_bonds": {"to": "Mg", "length_Å": [2.104, 2.097], "ICOHP_eV": [-1.45, -1.22], "ICOBI": [0.168, 0.122]}}], "broken_back_bonds_in_the_cell": 28}, "levels_eV": {"about": "The edges are the highest filled and lowest empty levels on the mesh, from the vacuum over the top face. The whole slab's are often states of its untreated back, so the upper half's take only levels with a third or more of their weight above about the starting slab's middle, and can jump by 1 eV or more as a level crosses that share. They are a thin slab's, which may be surface states, and aren't the bulk's ionisation energy or electron affinity.", "edges": {"r²SCAN+rVV10": {"before": {"whole_slab": [-5.46, -1.36], "upper_half": [-5.46, -1.36]}, "after": {"whole_slab": [-7.61, -4.3], "upper_half": [-7.61, -3.1]}}, "HSE06": {"before": {"whole_slab": [-6.11, -1.23], "upper_half": [-6.11, -1.23]}, "after": {"whole_slab": [-8.09, -4.3], "upper_half": [-8.09, -2.95]}}}, "rise_of_the_vacuum_level_over_the_held_atoms'_potential": {"r²SCAN+rVV10": 3.09, "RPBE": 3.04, "rev-vdW-DF2": 2.87, "HSE06": 3.22}}, "other_structures": {"others_that_r²SCAN+rVV10_relaxed_to_within_0.01_to_0.2_eV_a_cell": 0, "some_with_other_sites_or_bonds (which needn't be the next lowest)": [{"r²SCAN+rVV10_energy_above_this_one_eV_a_cell": 1.41, "added_atoms": "16 H bonded to 1 O; 13 Br bonded to 2 Mg; 2 Br bonded to 1 Mg; 1 Br bonded to 3 Mg. Broken bonds of the surface's own: 33. New ones: 1."}]}, "structure": {"about": "Relaxed in r²SCAN+rVV10, in Cartesian Å, and without its 32 deepest atoms.", "cell": [[11.866, 0.0, 0.0], [0.0, 11.866, 0.0], [0.0, 0.0, 24.0]], "added": ["Br 9.06 5.68 12.22", "Br 5.77 11.00 12.17", "Br 7.70 2.23 12.16", "Br 0.42 7.50 12.15", "Br 4.16 7.61 12.05", "Br 2.37 9.04 9.08", "Br 6.11 3.15 9.06", "Br 0.21 5.61 9.03", "Br 4.37 0.10 9.01", "Br 10.62 8.98 8.97", "Br 8.21 11.62 8.94", "Br 9.84 2.84 8.92", "Br 3.63 5.54 8.91", "Br 8.39 6.10 8.85", "Br 6.12 8.61 8.85", "Br 0.65 0.33 8.72", "H 1.46 7.40 7.43", "H 4.65 7.23 7.24", "H 10.45 4.23 7.22", "H 7.26 4.64 7.21", "H 10.20 7.66 7.21", "H 7.64 1.13 7.15", "H 7.69 10.45 7.06", "H 1.13 10.83 7.06", "H 1.33 1.58 6.95", "H 3.87 1.88 6.77", "H 1.50 3.76 6.67", "H 8.05 8.20 6.38", "H 11.20 2.00 6.36", "H 9.50 9.96 6.35", "H 5.31 5.23 6.20", "H 2.80 2.82 5.10"], "others": ["Mg 2.26 6.90 10.55", "Mg 10.43 6.94 10.52", "Mg 4.56 9.59 10.50", "Mg 6.39 0.91 10.49", "Mg 8.22 4.04 10.49", "Mg 10.37 0.06 7.54", "O 1.43 7.43 6.45", "Mg 2.99 8.97 6.36", "Mg 3.07 5.77 6.36", "O 4.33 7.46 6.34", "Mg 11.84 5.84 6.32", "O 7.32 1.53 6.32", "O 10.43 7.33 6.31", "O 7.48 4.35 6.31", "O 10.27 4.54 6.30", "Mg 5.84 11.78 6.30", "Mg 5.90 2.99 6.30", "Mg 8.93 2.89 6.28", "Mg 5.89 8.87 6.28", "O 1.48 10.33 6.27", "Mg 11.75 8.97 6.27", "Mg 8.78 6.00 6.25", "O 10.35 10.40 6.23", "O 7.22 10.36 6.22", "Mg 2.99 11.82 6.20", "O 10.38 1.52 6.19", "O 4.53 1.49 6.18", "O 1.51 4.58 6.17", "O 4.39 10.38 6.15", "O 1.88 1.62 6.15", "O 7.44 7.49 6.12", "O 4.63 4.54 6.12", "O 11.86 8.87 4.22", "O 11.84 5.95 4.21", "O 2.91 8.86 4.21", "O 8.86 2.98 4.20", "O 2.95 5.94 4.19", "Mg 1.31 1.42 4.18", "O 8.90 5.91 4.18", "O 5.91 0.01 4.17", "Mg 7.49 10.38 4.17", "O 5.94 2.95 4.16", "O 3.00 3.00 4.15", "O 5.89 8.88 4.15", "Mg 10.32 10.45 4.14", "Mg 10.38 1.41 4.14", "Mg 1.39 4.44 4.14", "O 2.94 0.01 4.13", "Mg 10.39 4.39 4.13", "Mg 7.45 1.42 4.13", "Mg 4.47 7.38 4.13", "Mg 10.31 7.46 4.12", "Mg 4.44 10.35 4.12", "Mg 1.40 10.41 4.11", "Mg 7.38 4.48 4.11", "Mg 7.39 7.44 4.10", "Mg 4.51 4.51 4.10", "Mg 1.47 7.41 4.09", "Mg 4.48 1.45 4.08", "O 11.85 2.96 4.05", "O 8.90 8.90 4.05", "O 11.84 11.83 4.04", "O 8.87 0.01 4.04", "O 5.94 5.94 4.03"]}, "beyond_DFT": {"method": "The RPA is exact exchange and the random-phase approximation's correlation on PBEsol's orbitals, in our DFT code, as single points without spin on the r²SCAN+rVV10 structures, and rSE adds renormalised single excitations. The slabs have one shifted k-point, or 2×2 where that needed a large correction, and 10 Å or more of vacuum, and the response a cutoff of 200 eV, with our DFT code's own corrections for the mesh and that cutoff. A 2×2 mesh moved three such energies by at most 2%, and six with large corrections by 1 to 22% (about 0.02 eV at most). 400 eV moved three on Si(100) by about 1%. These values haven't been checked against measurements.", "k_mesh": "1×1", "reaction": "HBr(g) → HBr(surface, split or whole)", "mean_from_the_starting_surface_eV": {"RPA": -1.02, "RPA+rSE": -1.04}}, "run_times": ["r²SCAN+rVV10 relaxation of the starting surface in our DFT code, with other functionals' single points (96 atoms): 592 s on 16 vCPUs (AMD EPYC).", "r²SCAN+rVV10 relaxations of a gas in our DFT code, with other functionals' single points, 3 runs (2 to 3 atoms): 320 to 800 s each on 8 vCPUs (AMD EPYC).", "relaxations with the treatment undone, on the learned potential PET-MAD-S (1.6): 23 s on 16 vCPUs (Intel Xeon).", "HSE06 single points in our DFT code, from r²SCAN+rVV10's states (96 atoms): 1,001 s on 32 vCPUs (AMD EPYC 9755).", "basin hopping on the learned potentials PET-MAD-XS and PET-MAD-S (1.6), 3 runs (128 atoms): 2,951 to 7,869 s each on 16 vCPUs (AMD EPYC, Intel Xeon).", "random changes to structures, with no calculation, 2 runs: 8 to 11 s each on 4 vCPUs (AMD EPYC, Intel Xeon).", "relaxations with a learned potential, and not DFT, 5 runs (128 atoms): 2 to 34 s each on one shared H100.", "r²SCAN+rVV10 relaxations of a coverage's candidates in our DFT code, with other functionals' single points, 2 runs (128 atoms): 802 to 2,104 s each on 16 vCPUs (AMD EPYC, Intel Xeon).", "r²SCAN+rVV10 relaxations of the surfaces that products leave behind, in our DFT code, with other functionals' single points (125 atoms): 1,754 s on 16 vCPUs (Intel Xeon).", "HSE06 single points in our DFT code, from r²SCAN+rVV10's states (128 atoms): 91 s on one H100.", "the RPA on PBEsol's orbitals, in our DFT code, 2 runs (96 to 128 atoms): 64 to 68 s each on one H100.", "the RPA on PBEsol's orbitals, in our DFT code (2 atoms): 13 s on one H200."]}